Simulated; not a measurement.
{"formula": "Mg9Si5", "space_group": "R-3", "property": "electric field gradients and quadrupole couplings", "method": {"name": "r²SCAN", "program": "dft", "known_error": "In our tests on 74 crystals, 83 quadrupole couplings of various elements lay typically 10% from the measured ones, and within 25% four times in five, though small ones can be far off."}, "notes": ["The gradients are for atoms at rest. Vzz is the tensor's principal value of largest size. A coupling is the size of eQVzz/h, for the isotope's tabulated quadrupole moment Q (Stone, IAEA, INDC(NDS)-0833, 2021). A site's number counts its element's sites in the structure's order."], "caution": "Some of these results are doubtful; see the notes after them.", "structure": {"cell": {"a": 12.355, "c": 12.43}, "sites": [["Mg", "18f", 0.073, 0.2344, 0.0822], ["Mg", "18f", 0.0764, 0.2272, 0.7514], ["Mg", "18f", 0.0757, 0.2338, 0.416], ["Si", "6c", 0, 0, 0.1478], ["Si", "6c", 0, 0, 0.3492], ["Si", "18f", 0.0011, 0.337, 0.2499]], "relaxed_in": "r²SCAN", "starting_structure": "a guess, made by putting other elements into another crystal's structure, and relaxing or resizing it with learned potentials"}, "values": {"sites": {"Mg1": {"Vzz_1e21_V_per_m2": 1.06, "asymmetry": 0.89, "Vzz_axis": "at 80° to its shortest bond (to Si)", "isotope": "25Mg", "quadrupole_coupling_size_MHz": 5.1, "highest_NQR_line_MHz": 1.37}, "Mg2": {"Vzz_1e21_V_per_m2": -0.36, "asymmetry": 0.46, "Vzz_axis": "at right angles to c", "isotope": "25Mg", "quadrupole_coupling_size_MHz": 1.74, "highest_NQR_line_MHz": 0.504}, "Mg3": {"Vzz_1e21_V_per_m2": 1.08, "asymmetry": 0.91, "Vzz_axis": "at 79° to its shortest bond (to Si)", "isotope": "25Mg", "quadrupole_coupling_size_MHz": 5.18, "highest_NQR_line_MHz": 1.39}, "Si1": {"Vzz_1e21_V_per_m2": 3.7, "asymmetry": 0.0}, "Si2": {"Vzz_1e21_V_per_m2": 3.65, "asymmetry": 0.0}, "Si3": {"Vzz_1e21_V_per_m2": -0.64, "asymmetry": 0.21}}}, "ground_state": {"method": "r²SCAN", "program": "dft", "energy_above_hull_meV_per_atom": 69, "magnetic_order": "none"}, "notes_on_the_results": {"notes": ["Where the asymmetry is near 1, Vzz's sign and axis say little.", "The remaining notes are on the crystal's structure and ground state.", "In r²SCAN, a gap as narrow as this crystal's is often half the real one, or less."]}, "run_times": {"this_property": ["r²SCAN single point with electric field gradients (28 atoms, 81 k-points): 7 s on 16 vCPUs (AMD EPYC)."]}}